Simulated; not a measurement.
{"formula": "Ti5Si", "space_group": "P-62m", "property": "plasma frequency and Fermi velocity", "method": {"name": "r²SCAN", "program": "The DFT code and BoltzTraP2 26.3.1", "known_error": "In our tests on 28 metals, its plasma frequencies missed the measured ones by 13% in the median and were mostly too high, most of all in the magnets Fe and FeSn, at 1.7 and 2.6 times the measured."}, "notes": ["BoltzTraP2 interpolated the bands from 168 irreducible k-points. The sums over the Fermi surface are at 300 K, without spin–orbit coupling. The plasma frequency is Drude's, unscreened. All electrons are taken to have one mean free path λ, which isn't calculated. Correlations that make electrons heavier are left out."], "structure": {"cell": {"a": 4.983, "c": 4.507}, "sites": [["Ti", "2c", "1/3", "2/3", 0], ["Ti", "3g", 0.309, 0, 0.5], ["Si", "1a", 0, 0, 0]], "relaxed_in": "r²SCAN", "starting_structure": "a calculated one from the Alexandria database"}, "values": {"plasma_frequency_eV": 2.69, "rms_fermi_velocity_1e5_m_per_s": 2.1, "resistivity_times_mean_free_path_1e-16_ohm_m2": 15.5, "lowest_plasma_frequency_eV": 2.4, "highest_plasma_frequency_eV": 3.19, "resistivity_times_mean_free_path_along_best_axis_1e-16_ohm_m2": 10.9, "resistivity_times_mean_free_path_along_worst_axis_1e-16_ohm_m2": 19.7}, "ground_state": {"method": "r²SCAN", "program": "dft", "energy_above_hull_meV_per_atom": 103, "magnetic_order": "none"}, "notes_on_the_results": {"notes": ["The plasma frequency is 2.40 eV in the ab plane and 3.19 along c, with a root mean square of 2.69. On their own k-mesh, these sums have 1.01 states per eV and atom at the Fermi level.", "The resistivity times λ is 19.7 × 10⁻¹⁶ Ω m² in the ab plane and 10.9 along c, with a harmonic mean of 15.5.", "The remaining notes are on the crystal's structure and ground state.", "Another structure of this formula, one from the Materials Project in space group R32, lies 50 meV per atom below the crystal."]}, "run_times": {"this_property": ["r²SCAN single point with band energies, 3 runs (6 atoms, 576 k-points): from 11 s (bands at 84 k-points) to 19 s (bands at 320 k-points) on 4 vCPUs (AMD EPYC), summing to 43 s.", "BoltzTraP2, band interpolation and Boltzmann transport, 2 runs (6 atoms, 6 bands): 5 s (84 irreducible k-points) and 5 s (168 irreducible k-points) on 4 vCPUs (Intel Xeon).", "Together these used 3.5 vCPU-minutes."]}}